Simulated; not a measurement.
{"material": "amorphous Ti₀.₆Ba₀.₄O₁.₆ on 4H-SiC", "family": "amorphous insulators on GaN and silicon carbide", "design": {"channel": "4H-SiC", "host": "Ti", "guest": "Ba", "share": 0.4, "nitrogen": 0}, "what": "one cell of amorphous Ti₀.₆Ba₀.₄O₁.₆", "formula": "Ba15Ti23O61", "method": "Quenched from the melt with the learned potential PET-MAD, which also gave the vibrations, and relaxed with its cell in r²SCAN (our DFT code). The gap with vibrations is from one snapshot, so its difference from the gap at rest is noisy. A gap is at Γ. It passes over one filled level for every 20 anions, and up to as many empty ones that are spread over fewer than ten atoms. The optical permittivity is from r²SCAN in VASP.", "check_against_measurements": {"summary": "Barriers for holes were compared with 18 photoemission values from three groups, mostly of simple oxides on GaN. A change of insulator within one group's values was 0.63 eV off, against 1.03 eV for predicting no change, but among the metal oxides alone it was hardly better than predicting no change. Barriers for electrons failed the same check (1.6 eV off, no better than no change), and oxynitrides, the interface's own dipole and the other properties are unchecked.", "properties": {"barrier for holes": {"bar": "missed, with an error in a change of 0.63 eV, where 0.5 was allowed and predicting no change gives 1.03", "least_change_taken_as_resolved": "0.65 eV"}}, "failed": {"barrier for electrons": "an error in a change of 1.63 eV, against a bar of 0.50 and 1.60 for predicting no change"}}, "known_limit": "Against 12 measured cases on GaN and SiC, ten of this method's conduction edges were within about 0.8 eV, as often high as low. MgO's was about 3 eV too low, and that of an oxide of Al and Ti 1.5 eV too high. So a change in the barrier for electrons between insulators was no better than predicting none.", "caveats": ["By our own rule, a cell is partly crystallised if its cations' strongest Bragg peak is over half a perfect crystal's. Glassy ones have 0.15 to 0.4 of it, and some lie between.", "The hybrid's gaps of these glasses can miss those of real films by about 2 eV either way. Silica's is 9.9 eV against a measured 8.9 (Afanas'ev and Stesmans, 2000), and MgO's barriers on GaN are 2.3 eV for holes and 0.1 for electrons, against a measured 1.2 and 2.8 (Supardan and colleagues, 2019)."], "quench_ps": 13.8, "partly_crystallised": false, "density_g_cm3": 4.162, "optical_permittivity_zz": 3.625, "gap_ev": {"r2scan": 3.74, "hse06": 4.841, "dielectric_dependent_pbe0": 5.862, "dielectric_dependent_pbe0_with_vibrations": 5.505}, "cations": {"Ba": {"anions_around": 6.867, "median_bond_angstrom": 2.753}, "Ti": {"anions_around": 4.652, "median_bond_angstrom": 1.883}}, "largest_force_left_ev_angstrom": 0.08, "structure_from_learned_potential": {"lattice_angstrom": [[11.932, 0.0, 0.0], [0.0, 11.932, 0.0], [0.0, 0.0, 11.932]], "sites_fractional": [["Ti", 0.3698, 0.4863, 0.204], ["Ti", 0.5816, 0.0433, 0.4855], ["O", 0.3905, 0.7624, 0.7311], ["Ba", 0.6527, 0.6219, 0.0281], ["Ba", 0.3982, 0.1685, 0.7295], ["O", 0.0774, 0.0612, 0.8479], ["Ti", 0.941, 0.97, 0.2009], ["Ba", 0.1917, 0.0156, 0.044], ["O", 0.6238, 0.3798, 0.4323], ["O", 0.1605, 0.8546, 0.8819], ["Ti", 0.1456, 0.9464, 0.7657], ["O", 0.5492, 0.6018, 0.7366], ["O", 0.1235, 0.3655, 0.7342], ["Ba", 0.4325, 0.2768, 0.3706], ["O", 0.9992, 0.2653, 0.912], ["O", 0.8649, 0.7083, 0.964], ["O", 0.3296, 0.6064, 0.1288], ["Ti", 0.5574, 0.448, 0.7718], ["O", 0.1302, 0.167, 0.6617], ["O", 0.5601, 0.8544, 0.6501], ["Ba", 0.0642, 0.7199, 0.5593], ["Ti", 0.7056, 0.1344, 0.7109], ["Ti", 0.7865, 0.3995, 0.1565], ["O", 0.0412, 0.2749, 0.4766], ["O", 0.0067, 0.6317, 0.1553], ["O", 0.8496, 0.8561, 0.1788], ["O", 0.0515, 0.2365, 0.1335], ["O", 0.2363, 0.2205, 0.8921], ["Ti", 0.161, 0.4923, 0.38], ["O", 0.4489, 0.0249, 0.5549], ["Ti", 0.4695, 0.9143, 0.0112], ["O", 0.8392, 0.42, 0.5162], ["Ba", 0.3616, 0.5806, 0.5915], ["O", 0.1935, 0.6111, 0.725], ["Ba", 0.7346, 0.8103, 0.3597], ["Ti", 0.7243, 0.8771, 0.6684], ["Ti", 0.9527, 0.6053, 0.0146], ["Ti", 0.9443, 0.2018, 0.0439], ["O", 0.4254, 0.3918, 0.7509], ["Ba", 0.3719, 0.7695, 0.2841], ["O", 0.5538, 0.944, 0.3593], ["O", 0.2886, 0.9665, 0.7033], ["Ti", 0.0883, 0.5167, 0.7679], ["Ti", 0.7011, 0.3187, 0.5385], ["Ba", 0.7674, 0.6014, 0.6177], ["Ti", 0.7723, 0.1631, 0.309], ["O", 0.5168, 0.7857, 0.924], ["O", 0.8234, 0.8089, 0.5843], ["O", 0.9625, 0.5563, 0.704], ["O", 0.6432, 0.4152, 0.1658], ["O", 0.175, 0.4596, 0.5267], ["O", 0.9248, 0.6947, 0.3907], ["O", 0.8249, 0.215, 0.684], ["O", 0.4414, 0.0378, 0.9383], ["O", 0.3986, 0.3761, 0.1104], ["O", 0.6687, 0.404, 0.6705], ["Ti", 0.9324, 0.5956, 0.2864], ["Ba", 0.7821, 0.9089, 0.9698], ["O", 0.0812, 0.9383, 0.2153], ["O", 0.5851, 0.9331, 0.1144], ["Ti", 0.1608, 0.3024, 0.5828], ["O", 0.0706, 0.5419, 0.9255], ["O", 0.6099, 0.1882, 0.5875], ["O", 0.8106, 0.2222, 0.458], ["O", 0.3468, 0.8668, 0.0824], ["Ti", 0.1123, 0.2088, 0.8141], ["O", 0.2979, 0.2713, 0.5444], ["O", 0.8705, 0.0485, 0.3263], ["O", 0.7929, 0.5333, 0.2663], ["O", 0.7013, 0.7708, 0.7827], ["O", 0.006, 0.4682, 0.3456], ["O", 0.5948, 0.6608, 0.2303], ["O", 0.7078, 0.9927, 0.5468], ["O", 0.8472, 0.301, 0.2709], ["O", 0.2471, 0.4152, 0.2774], ["O", 0.7687, 0.9947, 0.7596], ["O", 0.2018, 0.6312, 0.3792], ["Ba", 0.1836, 0.3733, 0.0433], ["Ti", 0.9172, 0.3414, 0.4191], ["O", 0.3392, 0.8022, 0.5109], ["O", 0.4527, 0.1188, 0.204], ["O", 0.7, 0.1216, 0.1785], ["O", 0.4617, 0.5047, 0.3288], ["Ba", 0.8229, 0.3701, 0.8377], ["O", 0.8099, 0.2812, 0.0503], ["Ti", 0.391, 0.8835, 0.6203], ["Ba", 0.9491, 0.0677, 0.5598], ["Ti", 0.6186, 0.5454, 0.3227], ["Ba", 0.5547, 0.2464, 0.0259], ["O", 0.8471, 0.4965, 0.0437], ["O", 0.6399, 0.1955, 0.8265], ["O", 0.9294, 0.0483, 0.0608], ["O", 0.0575, 0.9029, 0.6547], ["Ba", 0.2818, 0.6971, 0.9253], ["O", 0.643, 0.6232, 0.4441], ["O", 0.6205, 0.1431, 0.367], ["Ti", 0.5708, 0.0406, 0.2319], ["Ti", 0.5408, 0.7519, 0.7727], ["O", 0.6168, 0.4401, 0.9089]]}, "structure_after_r2scan": {"lattice_angstrom": [[11.474, -0.094, 0.39], [-0.094, 12.45, 0.143], [0.39, 0.143, 11.57]], "sites_fractional": [["Ti", 0.4161, 0.473, 0.1587], ["Ti", 0.5772, 0.0526, 0.5], ["O", 0.3675, 0.7487, 0.7301], ["Ba", 0.6501, 0.625, 0.0024], ["Ba", 0.3978, 0.1545, 0.7505], ["O", 0.038, 0.0352, 0.8361], ["Ti", 0.9609, 0.9886, 0.2335], ["Ba", 0.2415, 0.0771, 0.1166], ["O", 0.6127, 0.3807, 0.4301], ["O", 0.0916, 0.8239, 0.8792], ["Ti", 0.1226, 0.9217, 0.7676], ["O", 0.5171, 0.5888, 0.762], ["O", 0.174, 0.4361, 0.6899], ["Ba", 0.4199, 0.284, 0.371], ["O", 0.9967, 0.2627, 0.9308], ["O", 0.8679, 0.7036, 0.963], ["O", 0.4246, 0.5663, 0.041], ["Ti", 0.5417, 0.4411, 0.793], ["O", 0.0966, 0.2216, 0.6905], ["O", 0.5488, 0.8455, 0.6523], ["Ba", 0.083, 0.7868, 0.4718], ["Ti", 0.7049, 0.1092, 0.7124], ["Ti", 0.7695, 0.4012, 0.1471], ["O", 0.0452, 0.2843, 0.4759], ["O", 0.0052, 0.6309, 0.1495], ["O", 0.891, 0.8727, 0.1884], ["O", 0.0871, 0.2803, 0.1374], ["O", 0.2213, 0.1803, 0.9062], ["Ti", 0.1847, 0.5065, 0.3341], ["O", 0.4396, 0.0201, 0.5725], ["Ti", 0.4639, 0.9103, 0.024], ["O", 0.8376, 0.4121, 0.5187], ["Ba", 0.3413, 0.591, 0.5708], ["O", 0.1318, 0.6539, 0.6484], ["Ba", 0.7336, 0.807, 0.3491], ["Ti", 0.7188, 0.8683, 0.6722], ["Ti", 0.959, 0.6036, 0.0038], ["Ti", 0.9583, 0.2328, 0.0907], ["O", 0.4182, 0.3572, 0.8278], ["Ba", 0.41, 0.7627, 0.2885], ["O", 0.5644, 0.9487, 0.3771], ["O", 0.2802, 0.9493, 0.7328], ["Ti", 0.0786, 0.5495, 0.7421], ["Ti", 0.6883, 0.3205, 0.5395], ["Ba", 0.7755, 0.6021, 0.6053], ["Ti", 0.7679, 0.1632, 0.3073], ["O", 0.4961, 0.7939, 0.9209], ["O", 0.8135, 0.814, 0.5651], ["O", 0.9284, 0.525, 0.7366], ["O", 0.6171, 0.4263, 0.1607], ["O", 0.2366, 0.4227, 0.4484], ["O", 0.9071, 0.6706, 0.3901], ["O", 0.8274, 0.1933, 0.6896], ["O", 0.4322, 0.0388, 0.9721], ["O", 0.3927, 0.3351, 0.1249], ["O", 0.6467, 0.3995, 0.6717], ["Ti", 0.9259, 0.577, 0.2832], ["Ba", 0.8808, 0.9086, 0.9582], ["O", 0.0933, 0.9669, 0.2971], ["O", 0.5653, 0.9161, 0.1424], ["Ti", 0.1733, 0.3247, 0.581], ["O", 0.094, 0.5657, 0.907], ["O", 0.6045, 0.1871, 0.5904], ["O", 0.8056, 0.2297, 0.4505], ["O", 0.3317, 0.8623, 0.1007], ["Ti", 0.0877, 0.1741, 0.8392], ["O", 0.3029, 0.256, 0.569], ["O", 0.8554, 0.0489, 0.3452], ["O", 0.7876, 0.4997, 0.2821], ["O", 0.6896, 0.7463, 0.771], ["O", 0.02, 0.4692, 0.3389], ["O", 0.6207, 0.6589, 0.2281], ["O", 0.6987, 0.0034, 0.575], ["O", 0.8634, 0.288, 0.2477], ["O", 0.2509, 0.4897, 0.1907], ["O", 0.7665, 0.973, 0.7726], ["O", 0.2196, 0.6386, 0.3737], ["Ba", 0.2272, 0.3842, 0.9754], ["Ti", 0.9224, 0.342, 0.4123], ["O", 0.3323, 0.8135, 0.5056], ["O", 0.4355, 0.1058, 0.2243], ["O", 0.7012, 0.109, 0.1759], ["O", 0.4509, 0.5113, 0.3122], ["Ba", 0.8275, 0.3529, 0.8244], ["O", 0.7956, 0.289, 0.0516], ["Ti", 0.3817, 0.8759, 0.6282], ["Ba", 0.9652, 0.085, 0.5551], ["Ti", 0.612, 0.5432, 0.3271], ["Ba", 0.5638, 0.2342, 0.0243], ["O", 0.8489, 0.4964, 0.0414], ["O", 0.6189, 0.162, 0.8265], ["O", 0.978, 0.0848, 0.1047], ["O", 0.0551, 0.9117, 0.6359], ["Ba", 0.262, 0.7159, 0.9525], ["O", 0.6096, 0.6176, 0.4546], ["O", 0.6099, 0.1486, 0.3679], ["Ti", 0.565, 0.0363, 0.2425], ["Ti", 0.5223, 0.7385, 0.7741], ["O", 0.6324, 0.4331, 0.9091]]}, "run_times": ["r²SCAN and HSE06 on the channel's crystal in our DFT code (8 atoms): 8 s on 16 vCPUs (Intel Xeon).", "melt, quench and vibrations of the glass with PET-MAD, 6 runs (99 atoms): 2,505 to 2,643 s each on 4 vCPUs (AMD EPYC).", "r²SCAN relaxation of the glass in our DFT code, 6 runs (99 atoms): 275 to 1,051 s each on 16 vCPUs (Intel Xeon).", "levels of the glass in our DFT code, once with HSE06 and twice with dielectric-dependent PBE0, 6 runs (99 atoms): 404 to 877 s each on 16 vCPUs (Intel Xeon).", "melt and quench of the insulator on the channel with PET-MAD, 10 runs (271 atoms): 1,144 to 1,421 s each on 16 vCPUs (AMD EPYC).", "r²SCAN relaxation of the stack in our DFT code, 10 runs (367 atoms): 264 to 917 s each on 16 vCPUs (Intel Xeon)."]}